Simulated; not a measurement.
{"material": "amorphous SiO₂/largely crystalline HfO₂ with an oxide layer of Sc, at 3.6×10¹⁴ cations/cm²", "family": "thinner and thicker dipole layers between amorphous silica and largely crystalline hafnia", "design": {"dopant": "Sc", "codopant": null, "share": 50, "cations": 4}, "added_cations_1e14_per_cm2": {"Sc": 3.63}, "method": "Learned potentials made this structure. NEP89 quenched the two films, and PET-MAD relaxed them, and then, with every mass set to 25 u, melted the middle of the stack at 5000 K, held it at 3200 K for 4.5 ps, cooled it to 1400 K in 9 ps and then to 100 K, and relaxed it. r²SCAN at 500 eV (PAW, Γ point, dipole correction) then relaxed it for up to 12 steps, towards 0.12 eV/Å. Atoms tagged 0 stayed where the potentials put them, and those tagged 2 moved as one body. The undoped stacks' and crystalline oxides' values were calculated beforehand in the DFT code, with the same PAW files. A threshold shift is the vacuum step of a blank, which is the same stack with a layer of HfO₂, less this stack's. The blank's layer has as many cations as this one. What HSE06 adds to the blank is taken from a blank with eight. No cell was tested for whether bonds still join the silica to the hafnia.", "check_against_measurements": "At this dose the method failed its check. With La, Al and Y, mean shifts from the blank were 0.165 V off, where predicting no shift gives 0.166, though the three came out in the measured order. From the stack with no layer, which wasn't the check's zero, they were 0.05 V off. The measured values were interpolated or scaled from other doses, and the other elements and quantities are unchecked at this one. Measured with Sc alone, in other stacks: −0.05 V for a whole film of its oxide, with fixed charge taken out (Adachi et al., ECS Transactions 11(4), 157, 2007).", "limits": "There is no silicon channel, gate metal or fixed charge, and the layer was put at the interface by hand. The potentials have no explicit long-range electrostatics. PET-MAD's energies favour large dipoles more than r²SCAN's do, so it probably exaggerates differences between layers. The slab's free faces can set its gap. The melt's height is fixed by an assumed volume for each oxide, which the added thickness mostly repeats.", "note": "This is one small glass. Its step scatters from glass to glass by 0.6 to 1.2 V, depending on the layer, so only the mean of many is a prediction. A state's shares are as the DFT code divides it among the atoms, and another division would give other shares.", "zero_of_the_shifts": "The blank only adds HfO₂ to HfO₂, which should shift nothing, yet its vacuum step lies 0.21 ± 0.05 V from that of the stack with no layer, for an unknown cause. So the zero of these shifts is unsure by about that much, and those from the blank were mostly more negative than the measured ones. This layer's mean shift is negative from the blank and positive from the stack with no layer, so the calculation doesn't show which way it moves a threshold.", "threshold_shift_of_all_cells_V": {"mean": -0.007, "standard_error": 0.067, "cells": 128, "mean_from_the_stack_with_no_layer": 0.206}, "r2SCAN": {"vacuum_step_hafnia_less_silica_eV": -1.766, "slab_gap_eV": 3.997, "highest_filled_state_shares": {"O": 0.96, "Si": 0.02, "Hf": 0.02, "Sc": 0.0}, "lowest_empty_state_shares": {"O": 0.39, "Si": 0.0, "Hf": 0.61, "Sc": 0.0}, "threshold_shift_V": -0.071, "largest_force_left_eV_per_angstrom": 0.063, "dopants": {"Sc": {"effective_coordination_number": 4.45, "oxygen_bond_angstrom": 2.046, "share_of_its_oxygens_on_Si": 0.2, "share_of_its_oxygens_on_Hf": 0.93}}, "Si_O_Si_bridges": 42, "oxygens_on_one_Si": 12, "O_O_bonds": 0}, "structure_from_the_learned_potentials": {"cell_angstrom": [10.5, 10.5, 28.0], "elements": "O Si Si O O Si Si O O Si O O O O O O Si Si O O O O O Si O O O O O Si O O Si Si Si O O O O O Si O Si O O Si O Si O O O O O O Si Si Si O Si O Si O O O O O Si Si Si O O O O O O O Hf O O Hf Hf O Hf O Hf O O Hf O O O Hf O O Hf O Hf O O Hf O O O O Hf O O O Hf Hf O O O Hf O Hf O Hf O O O Hf O Hf O Hf O O O Hf O O Hf O O Hf O Hf O O O Hf O O Sc Sc Sc O O O O O Sc O", "tags": "0111011010010010000011001111000001011000110100110100011000110100110110001221211212112121121222211112112222122112222121112112211212111221221121221111111111", "positions_angstrom": [[3.617, 1.126, 7.519], [5.134, 4.84, 15.278], [3.14, 10.486, 10.854], [7.793, 0.88, 10.094], [2.63, 7.328, 5.692], [9.128, 8.654, 12.214], [3.907, 0.132, 13.933], [6.095, 4.151, 5.929], [1.613, 7.95, 16.941], [1.507, 3.139, 6.315], [9.418, 0.23, 6.146], [1.265, 7.996, 9.761], [2.141, 4.634, 6.076], [0.182, 6.115, 6.138], [6.11, 2.851, 10.318], [10.441, 2.784, 5.983], [6.279, 2.517, 6.119], [1.749, 6.162, 6.468], [7.219, 9.412, 6.998], [8.988, 1.961, 8.069], [6.362, 0.798, 12.142], [3.361, 4.417, 12.44], [2.459, 2.173, 5.418], [8.832, 9.543, 7.099], [9.016, 6.112, 15.518], [10.059, 7.618, 13.055], [9.252, 8.159, 10.674], [1.489, 3.226, 15.108], [9.32, 8.074, 6.702], [2.61, 7.685, 8.788], [4.846, 8.746, 6.459], [6.202, 2.205, 7.718], [6.778, 5.261, 6.92], [0.381, 0.604, 11.546], [9.443, 6.507, 7.074], [4.86, 3.265, 15.377], [3.781, 9.184, 10.099], [1.699, 2.822, 7.91], [9.465, 6.393, 8.706], [7.808, 2.2, 5.668], [0.652, 6.422, 12.607], [5.015, 7.219, 11.492], [3.26, 8.761, 6.235], [0.241, 6.044, 11.063], [5.09, 1.649, 5.403], [9.194, 1.832, 6.444], [3.075, 1.392, 9.98], [6.826, 10.279, 13.33], [9.324, 9.931, 8.597], [7.595, 8.936, 12.737], [3.969, 6.852, 9.101], [2.619, 8.9, 7.713], [6.53, 4.688, 8.419], [10.376, 1.284, 10.184], [7.073, 1.853, 11.151], [3.077, 2.262, 8.546], [6.088, 8.315, 7.365], [6.265, 6.781, 6.875], [10.348, 7.149, 9.935], [3.104, 9.7, 14.963], [3.602, 1.123, 5.888], [5.683, 5.501, 13.93], [8.343, 5.433, 6.575], [1.749, 6.509, 8.076], [3.82, 0.05, 12.297], [1.608, 10.165, 11.24], [5.746, 3.326, 8.796], [9.134, 0.89, 9.238], [4.839, 7.879, 10.055], [5.972, 8.356, 8.998], [3.092, 10.142, 5.385], [4.138, 3.494, 8.646], [6.806, 9.761, 18.949], [0.276, 7.974, 20.591], [0.325, 9.725, 22.546], [6.349, 2.775, 18.763], [1.691, 9.723, 21.071], [5.474, 10.131, 14.189], [6.149, 5.069, 16.618], [6.94, 2.716, 21.09], [0.362, 7.983, 18.505], [5.528, 0.971, 20.601], [9.154, 1.88, 13.582], [4.008, 1.055, 17.12], [9.531, 4.467, 22.182], [1.516, 6.194, 18.992], [8.383, 9.721, 22.611], [3.084, 2.543, 16.156], [3.329, 1.648, 14.191], [8.051, 4.466, 20.803], [8.925, 3.096, 15.05], [6.939, 6.217, 21.089], [3.126, 9.721, 22.606], [8.385, 6.22, 22.611], [1.69, 2.722, 21.069], [8.849, 4.189, 17.598], [4.009, 6.138, 12.926], [6.675, 0.886, 16.872], [0.514, 4.994, 13.395], [6.943, 9.718, 21.085], [1.577, 9.727, 18.938], [2.164, 6.955, 12.843], [5.569, 2.716, 22.562], [5.524, 4.466, 20.603], [1.689, 6.223, 21.071], [2.806, 7.973, 20.787], [4.174, 6.28, 18.689], [8.054, 7.968, 20.798], [9.53, 7.969, 22.181], [5.471, 0.822, 18.45], [7.064, 8.014, 17.031], [5.525, 7.962, 20.603], [8.384, 2.716, 22.615], [9.532, 0.97, 22.18], [5.57, 6.215, 22.562], [2.827, 6.248, 17.131], [0.274, 4.472, 20.59], [5.438, 7.939, 18.386], [9.666, 9.491, 18.091], [8.161, 2.616, 12.093], [0.327, 2.722, 22.547], [2.928, 9.642, 16.974], [6.693, 6.131, 18.947], [4.273, 4.47, 22.184], [5.569, 9.719, 22.552], [5.277, 4.579, 18.524], [3.567, 4.019, 17.594], [2.808, 0.971, 20.785], [9.153, 1.328, 17.395], [4.273, 7.969, 22.184], [1.033, 5.135, 16.788], [9.481, 6.52, 18.425], [0.365, 0.877, 18.307], [2.804, 4.475, 20.787], [0.326, 6.22, 22.548], [0.121, 4.634, 18.482], [0.279, 0.976, 20.589], [4.274, 0.969, 22.182], [0.565, 1.806, 12.654], [0.999, 2.777, 18.841], [8.056, 0.969, 20.795], [7.977, 6.174, 17.108], [3.127, 2.722, 22.598], [3.127, 6.224, 22.603], [2.093, 3.181, 13.269], [7.937, 9.892, 17.249], [7.838, 2.589, 16.833], [9.724, 10.23, 12.303], [4.134, 7.894, 16.83], [4.294, 9.624, 18.61], [1.571, 0.825, 16.771], [7.963, 0.483, 14.283], [10.314, 4.666, 15.234], [3.661, 5.634, 15.337]]}, "structure_after_r2SCAN": {"cell_angstrom": [10.5, 10.5, 28.0], "elements": "O Si Si O O Si Si O O Si O O O O O O Si Si O O O O O Si O O O O O Si O O Si Si Si O O O O O Si O Si O O Si O Si O O O O O O Si Si Si O Si O Si O O O O O Si Si Si O O O O O O O Hf O O Hf Hf O Hf O Hf O O Hf O O O Hf O O Hf O Hf O O Hf O O O O Hf O O O Hf Hf O O O Hf O Hf O Hf O O O Hf O Hf O Hf O O O Hf O O Hf O O Hf O Hf O O O Hf O O Sc Sc Sc O O O O O Sc O", "tags": "0111011010010010000011001111000001011000110100110100011000110100110110001221211212112121121222211112112222122112222121112112211212111221221121221111111111", "positions_angstrom": [[3.617, 1.126, 7.519], [5.398, 5.106, 15.2], [3.183, 10.527, 10.871], [7.843, 0.912, 10.111], [2.63, 7.328, 5.692], [9.178, 8.706, 12.207], [4.034, 0.361, 13.902], [6.095, 4.151, 5.929], [1.838, 8.291, 16.874], [1.507, 3.139, 6.315], [9.418, 0.23, 6.146], [1.256, 8.042, 9.735], [2.141, 4.634, 6.076], [0.182, 6.115, 6.138], [6.115, 2.855, 10.314], [10.441, 2.784, 5.983], [6.279, 2.517, 6.119], [1.749, 6.162, 6.468], [7.219, 9.412, 6.998], [8.988, 1.961, 8.069], [6.474, 0.865, 12.178], [3.478, 4.524, 12.45], [2.459, 2.173, 5.418], [8.832, 9.543, 7.099], [9.247, 6.395, 15.403], [10.167, 7.705, 13.016], [9.245, 8.176, 10.674], [1.682, 3.486, 15.067], [9.32, 8.074, 6.702], [2.61, 7.685, 8.788], [4.846, 8.746, 6.459], [6.202, 2.205, 7.718], [6.778, 5.261, 6.92], [0.434, 0.646, 11.546], [9.443, 6.507, 7.074], [5.123, 3.538, 15.375], [3.799, 9.212, 10.121], [1.699, 2.822, 7.91], [9.465, 6.393, 8.706], [7.808, 2.2, 5.668], [0.738, 6.507, 12.553], [5.08, 7.285, 11.48], [3.26, 8.761, 6.235], [0.292, 6.087, 11.032], [5.09, 1.649, 5.403], [9.194, 1.832, 6.444], [3.076, 1.415, 9.979], [6.939, 10.366, 13.374], [9.324, 9.931, 8.597], [7.673, 8.993, 12.815], [3.969, 6.852, 9.101], [2.619, 8.9, 7.713], [6.53, 4.688, 8.419], [10.443, 1.275, 10.153], [7.126, 1.91, 11.145], [3.077, 2.262, 8.546], [6.088, 8.315, 7.365], [6.265, 6.781, 6.875], [10.343, 7.18, 9.918], [3.164, 9.999, 14.931], [3.602, 1.123, 5.888], [5.902, 5.669, 13.802], [8.343, 5.433, 6.575], [1.749, 6.509, 8.076], [3.919, 0.192, 12.28], [1.671, 10.196, 11.318], [5.746, 3.326, 8.796], [9.171, 0.894, 9.238], [4.84, 7.902, 10.044], [5.972, 8.356, 8.998], [3.092, 10.142, 5.385], [4.138, 3.494, 8.646], [7.05, 10.144, 18.845], [0.503, 8.364, 20.498], [0.551, 10.115, 22.453], [6.596, 3.152, 18.675], [1.917, 10.114, 20.978], [5.567, 10.276, 14.216], [6.409, 5.398, 16.527], [7.166, 3.107, 20.997], [0.577, 8.359, 18.413], [5.755, 1.362, 20.508], [9.218, 2.025, 13.539], [4.193, 1.404, 17.088], [9.758, 4.858, 22.089], [1.759, 6.569, 18.896], [8.61, 10.111, 22.519], [3.314, 2.879, 16.087], [3.543, 1.912, 14.141], [8.277, 4.857, 20.71], [9.044, 3.29, 14.971], [7.166, 6.608, 20.996], [3.353, 10.112, 22.513], [8.612, 6.611, 22.518], [1.917, 3.113, 20.976], [9.136, 4.551, 17.446], [4.112, 6.247, 12.932], [6.858, 1.259, 16.771], [0.599, 5.074, 13.334], [7.169, 10.109, 20.992], [1.796, 10.103, 18.85], [2.249, 7.04, 12.786], [5.796, 3.107, 22.469], [5.75, 4.856, 20.51], [1.916, 6.614, 20.978], [3.032, 8.364, 20.694], [4.42, 6.656, 18.6], [8.281, 8.359, 20.705], [9.756, 8.36, 22.088], [5.694, 1.185, 18.367], [7.313, 8.386, 16.921], [5.752, 8.353, 20.51], [8.611, 3.107, 22.522], [9.758, 1.36, 22.087], [5.797, 6.605, 22.469], [3.062, 6.598, 17.05], [0.501, 4.862, 20.497], [5.688, 8.311, 18.278], [9.924, 9.851, 17.875], [8.219, 2.719, 12.045], [0.553, 3.113, 22.454], [3.124, 9.991, 16.944], [6.937, 6.507, 18.847], [4.499, 4.861, 22.091], [5.796, 10.109, 22.46], [5.515, 4.959, 18.44], [3.803, 4.396, 17.518], [3.034, 1.361, 20.692], [9.311, 1.714, 17.414], [4.499, 8.36, 22.091], [1.275, 5.479, 16.681], [9.72, 6.888, 18.302], [0.568, 1.256, 18.224], [3.03, 4.866, 20.695], [0.552, 6.611, 22.455], [0.375, 5.01, 18.381], [0.505, 1.367, 20.497], [4.501, 1.36, 22.089], [0.614, 1.879, 12.631], [1.243, 3.155, 18.753], [8.283, 1.36, 20.702], [8.22, 6.547, 16.985], [3.354, 3.112, 22.505], [3.354, 6.614, 22.51], [2.154, 3.323, 13.198], [8.164, 10.283, 17.103], [7.998, 2.97, 16.793], [9.755, 10.286, 12.268], [4.368, 8.256, 16.741], [4.537, 9.974, 18.539], [1.769, 1.193, 16.707], [8.094, 0.594, 14.304], [10.462, 4.858, 15.218], [3.926, 5.933, 15.254]]}, "run_times": ["melt and quench of 2 cells with the learned potential PET-MAD, 64 runs (154 atoms): 1,883 to 4,346 s each on 4 vCPUs (AMD EPYC, Intel Xeon).", "r²SCAN relaxation, 128 runs (154 atoms): 101 to 874 s each on 16 vCPUs (AMD EPYC, Intel Xeon).", "HSE06 single point, 4 runs (154 atoms): 328 to 434 s each on 16 vCPUs (AMD EPYC)."]}